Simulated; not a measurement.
{"formula": "SrGeIrO6", "space_group": "P-31c", "property": "electric field gradients and quadrupole couplings", "method": {"name": "r²SCAN", "program": "dft", "known_error": "These runs use the DFT code's usual PAW data, as the ground state did."}, "notes": ["The gradients are for atoms at rest. Vzz is the tensor's principal value of largest size. A coupling is the size of eQVzz/h, for the isotope's tabulated quadrupole moment Q (Stone, IAEA, INDC(NDS)-0833, 2021).", "Spin–orbit coupling is left out, which can move the gradients at and beside Ir. In our tests it moved some heavy elements' by next to nothing, and Bi's in Bi₂Se₃ by over half.", "The gradient at Ir depends on how its open d shell is filled, which spin–orbit coupling, left out here, can change. In our tests on four salts of Fe with nearly degenerate d orbitals, the splittings were mostly 1.6 to 3 times too large.", "The remaining notes are on the crystal's structure and ground state.", "The magnetic orders were compared without spin–orbit coupling, which is strong on Ir, and can change which is lowest.", "r²SCAN can choose the wrong magnetic order, or give one to a crystal that really has none."], "caution": "The crystal's structure or ground state is in some doubt; see the notes after the results.", "structure": {"cell": {"a": 5.082, "c": 10.805}, "sites": [["Sr", "2b", 0, 0, 0], ["Ge", "2c", "1/3", "2/3", 0.25], ["Ir", "2d", "2/3", "1/3", 0.25], ["O", "12i", 0.0042, 0.3779, 0.1524]], "relaxed_in": "r²SCAN", "starting_structure": "a calculated one from the Alexandria database"}, "values": {"sites": {"Sr": {"Vzz_1e21_V_per_m2": -5.98, "asymmetry": 0.04, "isotope": "87Sr", "quadrupole_coupling_size_MHz": 44.1, "highest_NQR_line_MHz": 7.35}, "Ge": {"Vzz_1e21_V_per_m2": 1.62, "asymmetry": 0.09, "isotope": "73Ge", "quadrupole_coupling_size_MHz": 7.67, "highest_NQR_line_MHz": 1.28}, "Ir": {"Vzz_1e21_V_per_m2": 5.26, "asymmetry": 0.18, "Vzz_axis": "along c", "isotope": "191Ir", "quadrupole_coupling_size_MHz": 104, "highest_NQR_line_MHz": 52.2}, "O": {"Vzz_1e21_V_per_m2": 6.95, "asymmetry": 0.51, "isotope": "17O", "quadrupole_coupling_size_MHz": 4.3, "highest_NQR_line_MHz": 1.23}}}, "ground_state": {"method": "r²SCAN", "program": "dft", "energy_above_hull_meV_per_atom": 4, "magnetic_order": "antiferromagnetic", "kind_of_order_is_decided_in_this_method": null}, "notes_on_the_results": {"notes": ["By Löwdin's projections in the DFT code, Ir's d orbitals hold 6.55 electrons, and dxy + dx²−y² − (dxz + dyz)/2 − dz² is −0.03, with z along the axis of Vzz. These counts move charge from anions to cations, so they compare only between sites with like neighbours, and to about 0.03 electron. A positive imbalance makes Vzz more positive, but uneven p orbitals, which aren't counted, often outweigh it.", "The gradient at Ir is less sure than the known error says.", "The gradients are those of the magnetic state, whose order, uneven filling of the orbitals or slight distortion can give a site a gradient or an asymmetry that the structure's symmetry forbids. Where it makes a site's atoms differ, the largest is given. Vzz runs from +6.69 to +6.95 at O. An NQR line leaves out the hyperfine field of that order, which would split it.", "The remaining notes are on the crystal's structure and ground state.", "The magnetic order is undecided, since the states that were compared may fill their orbitals differently.", "Without a U, the gap in r²SCAN of a compound with moments on an open d shell can be several times too narrow.", "We don't give a verdict on whether the magnetic order is decided, which is in doubt."]}, "run_times": {"this_property": ["r²SCAN single point with electric field gradients (36 atoms, 90 k-points, spin-polarised): 90 s on 16 vCPUs (Intel Xeon).", "r²SCAN single point (36 atoms, 90 k-points, spin-polarised): 73 s on 16 vCPUs (AMD EPYC).", "Together these used 43 vCPU-minutes."]}}